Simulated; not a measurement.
{"series": "The ions of ReO2Clₙ, in the gas", "what_changes": "the number of Cl ligands, n", "about": "These values are gathered from the members' own records, and the series may have further members that aren't given here. A pair of members is compared in the methods that have both. The methods disagree on it if two put it in opposite orders, each by more than any stated margin, and it's otherwise too close to tell if one is within that margin. Signs are counted likewise. A percentage is null where the mean size is within the margin. Agreement between methods doesn't show that they're right.", "quantities": [{"quantity": "the vertical ionisation energy, in eV", "methods_and_checks": ["Single points in PySCF, in a triple-zeta basis with diffuse functions (quadruple zeta for CCSD(T)), on ωB97X-D3(BJ) structures, with a shared spin–orbit shift and, unless the value is vertical, zero-point energy. A member may never have been made. The check that follows covers only the members that are marked as within it. On 24 measured vertical ionisation energies of transition metals' compounds (d⁰ and d¹⁰ halides and oxides, metallocenes and two carbonyls), ωB97M-V is off by a mean of 0.22 eV (2.3%), which passes the limit of 5% that was set beforehand, as do its trends."], "members": [{"member": "ReO2", "note": "It's within the check. In the reference determinant of B2GP-PLYP-D3(BJ), ReO2⁺ at the neutral's structure is a mixture of spins (⟨S²⟩ is 2.27, against 2.00 for a pure triplet), which makes B2GP-PLYP-D3(BJ) less sure.", "ωB97M-V": 9.93, "PBE0-D3(BJ)": 9.91, "r²SCAN-D4": 9.8, "B2GP-PLYP-D3(BJ)": 9.82, "CCSD(T)": 9.66}, {"member": "ReO2Cl", "note": "In the reference determinant of B2GP-PLYP-D3(BJ), ReO2Cl⁺ at the neutral's structure is a mixture of spins (⟨S²⟩ is 1.11, against 0.75 for a pure doublet), which makes B2GP-PLYP-D3(BJ) less sure.", "ωB97M-V": 10.08, "PBE0-D3(BJ)": 9.88, "r²SCAN-D4": 9.71, "B2GP-PLYP-D3(BJ)": 10.39, "CCSD(T)": 9.91}, {"member": "ReO2Cl2", "note": "ωB97M-V is 0.37 eV from CCSD(T) for this value, so the main value is unsure.", "ωB97M-V": 9.54, "PBE0-D3(BJ)": 9.34, "r²SCAN-D4": 9.05, "B2GP-PLYP-D3(BJ)": 8.92, "CCSD(T)": 9.17}, {"member": "ReO2Cl3", "note": "In the reference determinant of B2GP-PLYP-D3(BJ), ReO2Cl3⁺ at the neutral's structure is a mixture of spins (⟨S²⟩ is 1.05, against 0.75 for a pure doublet), which makes B2GP-PLYP-D3(BJ) less sure.", "ωB97M-V": 11.08, "PBE0-D3(BJ)": 10.79, "r²SCAN-D4": 10.58, "B2GP-PLYP-D3(BJ)": 11.31, "CCSD(T)": 10.96}], "agreement": {"margin": 0.05, "all methods": {"on_each_member's_sign": {"agree": 4, "disagree": 0}, "on_each_pair's_order": {"agree": 5, "disagree": 1}}, "PBE0-D3(BJ) against ωB97M-V": {"on_each_member's_sign": {"agree": 4, "disagree": 0}, "on_each_pair's_order": {"agree": 5, "disagree": 0, "too_close_to_tell": 1}, "mean_difference": -0.177, "mean_absolute_difference_as_percent_of_the_mean_size": 1.7, "mean_absolute_difference_in_changes_between_members_as_percent_of_their_mean_size": 17.0}, "r²SCAN-D4 against ωB97M-V": {"on_each_member's_sign": {"agree": 4, "disagree": 0}, "on_each_pair's_order": {"agree": 5, "disagree": 1}, "mean_difference": -0.372, "mean_absolute_difference_as_percent_of_the_mean_size": 3.7, "mean_absolute_difference_in_changes_between_members_as_percent_of_their_mean_size": 25.8}, "B2GP-PLYP-D3(BJ) against ωB97M-V": {"on_each_member's_sign": {"agree": 4, "disagree": 0}, "on_each_pair's_order": {"agree": 6, "disagree": 0}, "mean_difference": -0.0475, "mean_absolute_difference_as_percent_of_the_mean_size": 3.1, "mean_absolute_difference_in_changes_between_members_as_percent_of_their_mean_size": 65.6}, "CCSD(T) against ωB97M-V": {"on_each_member's_sign": {"agree": 4, "disagree": 0}, "on_each_pair's_order": {"agree": 6, "disagree": 0}, "mean_difference": -0.232, "mean_absolute_difference_as_percent_of_the_mean_size": 2.3, "mean_absolute_difference_in_changes_between_members_as_percent_of_their_mean_size": 17.8}}}, {"quantity": "the adiabatic ionisation energy, in eV", "methods_and_checks": ["Single points in PySCF, in a triple-zeta basis with diffuse functions (quadruple zeta for CCSD(T)), on ωB97X-D3(BJ) structures, with a shared spin–orbit shift and, unless the value is vertical, zero-point energy. A member may never have been made. Each ion has the lowest form that any start reached. Other isomers weren't searched for, and may lie lower. The check that follows covers only the members that are marked as within it. On 23 measured adiabatic ionisation energies of transition metals' compounds (small oxides, carbonyls, Cp compounds and three monofluorides), ωB97M-V is off by a mean of 0.22 eV (2.9%), which passes the limit of 5% that was set beforehand, as do its trends."], "members": [{"member": "ReO2", "note": "The singlet of ReO2⁺ lies too close to its triplet to be sure of its spin.", "ωB97M-V": 9.34, "PBE0-D3(BJ)": 9.3, "r²SCAN-D4": 9.18, "B2GP-PLYP-D3(BJ)": 8.96, "CCSD(T)": 9.18}, {"member": "ReO2Cl", "ωB97M-V": 9.93, "PBE0-D3(BJ)": 9.7, "r²SCAN-D4": 9.54, "B2GP-PLYP-D3(BJ)": 9.72, "CCSD(T)": 9.8}, {"member": "ReO2Cl2", "ωB97M-V": 9.03, "PBE0-D3(BJ)": 8.84, "r²SCAN-D4": 8.62, "B2GP-PLYP-D3(BJ)": 8.57, "CCSD(T)": 8.8}, {"member": "ReO2Cl3", "ωB97M-V": 10.44, "PBE0-D3(BJ)": 10.28, "r²SCAN-D4": 10.23, "B2GP-PLYP-D3(BJ)": 10.33, "CCSD(T)": 10.45}], "agreement": {"margin": 0.05, "all methods": {"on_each_member's_sign": {"agree": 4, "disagree": 0}, "on_each_pair's_order": {"agree": 6, "disagree": 0}}, "PBE0-D3(BJ) against ωB97M-V": {"on_each_member's_sign": {"agree": 4, "disagree": 0}, "on_each_pair's_order": {"agree": 6, "disagree": 0}, "mean_difference": -0.155, "mean_absolute_difference_as_percent_of_the_mean_size": 1.6, "mean_absolute_difference_in_changes_between_members_as_percent_of_their_mean_size": 12.4}, "r²SCAN-D4 against ωB97M-V": {"on_each_member's_sign": {"agree": 4, "disagree": 0}, "on_each_pair's_order": {"agree": 6, "disagree": 0}, "mean_difference": -0.292, "mean_absolute_difference_as_percent_of_the_mean_size": 3.0, "mean_absolute_difference_in_changes_between_members_as_percent_of_their_mean_size": 19.3}, "B2GP-PLYP-D3(BJ) against ωB97M-V": {"on_each_member's_sign": {"agree": 4, "disagree": 0}, "on_each_pair's_order": {"agree": 6, "disagree": 0}, "mean_difference": -0.29, "mean_absolute_difference_as_percent_of_the_mean_size": 3.0, "mean_absolute_difference_in_changes_between_members_as_percent_of_their_mean_size": 25.3}, "CCSD(T) against ωB97M-V": {"on_each_member's_sign": {"agree": 4, "disagree": 0}, "on_each_pair's_order": {"agree": 6, "disagree": 0}, "mean_difference": -0.127, "mean_absolute_difference_as_percent_of_the_mean_size": 1.4, "mean_absolute_difference_in_changes_between_members_as_percent_of_their_mean_size": 15.6}}}, {"quantity": "the adiabatic electron affinity, in eV", "methods_and_checks": ["Single points in PySCF, in a triple-zeta basis with diffuse functions (quadruple zeta for CCSD(T)), on ωB97X-D3(BJ) structures, with a shared spin–orbit shift and, unless the value is vertical, zero-point energy. A member may never have been made. Each ion has the lowest form that any start reached. Other isomers weren't searched for, and may lie lower. The check that follows covers only the members that are marked as within it. On 36 measured adiabatic electron affinities of transition metals' compounds (mostly oxides and carbonyls, with only two halides), ωB97M-V is off by a mean of 0.20 eV (9.8%), which passes the limit of 12% that was set beforehand, as do its trends."], "members": [{"member": "ReO2", "ωB97M-V": 2.61, "PBE0-D3(BJ)": 2.36, "r²SCAN-D4": 2.28, "B2GP-PLYP-D3(BJ)": 2.44, "CCSD(T)": 2.47}, {"member": "ReO2Cl", "ωB97M-V": 2.53, "PBE0-D3(BJ)": 2.46, "r²SCAN-D4": 2.38, "B2GP-PLYP-D3(BJ)": 2.29, "CCSD(T)": 2.39}, {"member": "ReO2Cl2", "ωB97M-V": 3.03, "PBE0-D3(BJ)": 2.76, "r²SCAN-D4": 2.56, "B2GP-PLYP-D3(BJ)": 2.75, "CCSD(T)": 2.91}, {"member": "ReO2Cl3", "ωB97M-V": 4.03, "PBE0-D3(BJ)": 3.81, "r²SCAN-D4": 3.64, "B2GP-PLYP-D3(BJ)": 3.67, "CCSD(T)": 3.84}], "agreement": {"margin": 0.05, "all methods": {"on_each_member's_sign": {"agree": 4, "disagree": 0}, "on_each_pair's_order": {"agree": 5, "disagree": 1}}, "PBE0-D3(BJ) against ωB97M-V": {"on_each_member's_sign": {"agree": 4, "disagree": 0}, "on_each_pair's_order": {"agree": 5, "disagree": 1}, "mean_difference": -0.203, "mean_absolute_difference_as_percent_of_the_mean_size": 6.6, "mean_absolute_difference_in_changes_between_members_as_percent_of_their_mean_size": 12.8}, "r²SCAN-D4 against ωB97M-V": {"on_each_member's_sign": {"agree": 4, "disagree": 0}, "on_each_pair's_order": {"agree": 5, "disagree": 1}, "mean_difference": -0.335, "mean_absolute_difference_as_percent_of_the_mean_size": 11.0, "mean_absolute_difference_in_changes_between_members_as_percent_of_their_mean_size": 20.7}, "B2GP-PLYP-D3(BJ) against ωB97M-V": {"on_each_member's_sign": {"agree": 4, "disagree": 0}, "on_each_pair's_order": {"agree": 6, "disagree": 0}, "mean_difference": -0.262, "mean_absolute_difference_as_percent_of_the_mean_size": 8.6, "mean_absolute_difference_in_changes_between_members_as_percent_of_their_mean_size": 12.4}, "CCSD(T) against ωB97M-V": {"on_each_member's_sign": {"agree": 4, "disagree": 0}, "on_each_pair's_order": {"agree": 6, "disagree": 0}, "mean_difference": -0.147, "mean_absolute_difference_as_percent_of_the_mean_size": 4.8, "mean_absolute_difference_in_changes_between_members_as_percent_of_their_mean_size": 4.3}}}, {"quantity": "the peak of the total cross section for ionisation by electrons, in Å²", "methods_and_checks": ["The binary-encounter-Bethe (BEB) model, on PySCF's Hartree–Fock orbitals with its threshold moved to DFT's ionisation energy, or on G₀W₀'s levels from ωB97X-D3(BJ). Both have core potentials beyond Ne. On 1 measured peak cross section of a transition metal's compound, BEB on Hartree–Fock's levels is off by 0.30 Å² (2.0%), but that is too few to judge."], "members": [{"member": "ReO2", "BEB on Hartree–Fock's levels": 6.8, "BEB on G₀W₀'s levels": 8.15}, {"member": "ReO2Cl", "BEB on Hartree–Fock's levels": 9.21, "BEB on G₀W₀'s levels": 10.7}, {"member": "ReO2Cl2", "BEB on Hartree–Fock's levels": 11.6, "BEB on G₀W₀'s levels": 13.8}, {"member": "ReO2Cl3", "BEB on Hartree–Fock's levels": 14.4, "BEB on G₀W₀'s levels": 17.0}], "agreement": {"BEB on G₀W₀'s levels against BEB on Hartree–Fock's levels": {"on_each_member's_sign": {"agree": 4, "disagree": 0}, "on_each_pair's_order": {"agree": 6, "disagree": 0}, "mean_difference": 1.91, "mean_absolute_difference_as_percent_of_the_mean_size": 18.2, "mean_absolute_difference_in_changes_between_members_as_percent_of_their_mean_size": 17.7}}}, {"quantity": "the mean static electronic polarisability, in Å³", "methods_and_checks": ["ωB97M-V without its VV10 term, in PySCF, with all electrons in x2c-TZVPPall and diffuse functions. The polarisability is the electronic part alone, from the dipole in small static fields. The check that follows covers only the members that are marked as within it. On 16 measured polarisabilities (of hydrides, halides, three metallocenes and OsO4), ωB97M-V is off by a mean of 0.31 Å³ (3.6%), which passes the limit of 6% that was set beforehand, as do its trends."], "members": [{"member": "ReO2", "ωB97M-V": 6.53}, {"member": "ReO2Cl", "ωB97M-V": 8.47}, {"member": "ReO2Cl2", "ωB97M-V": 10.6}, {"member": "ReO2Cl3", "ωB97M-V": 13.7}]}]}